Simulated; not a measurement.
{"formula": "Rb2BaZn2S4", "space_group": "C2/m", "property": "electric field gradients and quadrupole couplings", "method": {"name": "r²SCAN+rVV10", "program": "dft", "known_error": "In our tests on 74 crystals, 83 quadrupole couplings of various elements lay typically 10% from the measured ones, and within 25% four times in five, though small ones can be far off."}, "notes": ["The gradients are for atoms at rest. Vzz is the tensor's principal value of largest size. A coupling is the size of eQVzz/h, for the isotope's tabulated quadrupole moment Q (Stone, IAEA, INDC(NDS)-0833, 2021). A site's number counts its element's sites in the structure's order.", "The remaining notes are on the crystal's structure and ground state.", "The gap in r²SCAN+rVV10 is typically 20 to 30% too narrow, by our tests."], "values": {"sites": {"Rb": {"Vzz_1e21_V_per_m2": 2.16, "asymmetry": 0.56, "isotope": "87Rb", "quadrupole_coupling_size_MHz": 6.97, "highest_NQR_line_MHz": 3.66}, "Ba": {"Vzz_1e21_V_per_m2": 13.6, "asymmetry": 0.8, "isotope": "137Ba", "quadrupole_coupling_size_MHz": 77.5, "highest_NQR_line_MHz": 42.7}, "Zn": {"Vzz_1e21_V_per_m2": -4.62, "asymmetry": 0.14, "Vzz_axis": "at 12° to its shortest bond (to S)", "isotope": "67Zn", "quadrupole_coupling_size_MHz": 13.6, "highest_NQR_line_MHz": 4.08}, "S1": {"Vzz_1e21_V_per_m2": -4.95, "asymmetry": 0.77, "isotope": "33S", "quadrupole_coupling_size_MHz": 8.31, "highest_NQR_line_MHz": 4.54}, "S2": {"Vzz_1e21_V_per_m2": 9.28, "asymmetry": 0.18, "isotope": "33S", "quadrupole_coupling_size_MHz": 15.6, "highest_NQR_line_MHz": 7.83}}}, "structure": {"cell": {"a": 16.341, "b": 4.109, "c": 8.309, "beta": 115.06}, "sites": [["Rb", "4i", 0.1234, 0, 0.5586], ["Ba", "2a", 0, 0, 0], ["Zn", "4i", 0.3271, 0, 0.0357], ["S", "4i", 0.2137, 0, 0.1464], ["S", "4i", 0.4715, 0, 0.2473]], "relaxed_in": "r²SCAN+rVV10", "starting_structure": "a calculated one from the Alexandria database"}, "ground_state": {"method": "r²SCAN+rVV10", "program": "dft", "energy_above_hull_meV_per_atom": 45, "magnetic_order": "none"}, "run_times": {"this_property": ["r²SCAN+rVV10 single point with electric field gradients (9 atoms, 160 k-points): 53 s on 4 vCPUs (Intel Xeon)."]}}